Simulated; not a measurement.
{"formula": "MnNiSb6", "space_group": "C2/m", "property": "magnetic ground state among collinear orders", "method": {"name": "r²SCAN", "program": "dft", "known_error": "On metals of V to Ni other than oxides and halides in our tests, it told rightly whether a magnet has a net moment or is an antiferromagnet in 82 of 96, made strong magnets' net moments 14% too large on average, and gave moments to 13 of 22 that have no magnetic order. Its competing phases and elements may have used any of our builds. Put on one zero, their energies agreed within 0.13 meV per atom in nine of ten, but about one magnetic run in fifty ended in another state."}, "notes": ["The moments are spins alone, and a site's is that within a sphere whose radius is about 0.4 of its atom's shortest bond.", "A label such as Sb3 counts that element's sites, in the structure's order.", "The values with spin–orbit coupling rest on a further run, with no atom moved and the spins started along c. All the others leave it out.", "Plain r²SCAN's moments in the antiferromagnetic metals that we tested were about right where the measured ones are large, but 1 to 2 μB too high where those are about 2 μB or less. Plain r²SCAN also gives moments, small or large, to many metals that have no magnetic order."], "caution": "Some of these results are doubtful; see the notes after them.", "values": {"magnetic_order": "antiferromagnetic", "kind_of_order_is_decided_in_this_method": true, "net_moment_μB_per_formula_unit": 0.0, "site_moments_μB": {"Mn": [3.48, -3.48], "Sb3": [0.05, -0.05], "Sb4": [0.05, -0.05]}, "with_spin_orbit": {"sizes_of_spin_moments_μB": {"Mn": 3.49}}, "without_it_on_the_same_k_points": {"sizes_of_spin_moments_μB": {"Mn": 3.48}}, "list_of_orders": [{"order": "the ground state's order (spins opposed in all of the Mn–Mn pairs at 4.68 Å, all at 6.61 Å and all at 6.70 Å)", "energy_meV_per_magnetic_atom": -78}, {"order": "spins opposed in all of the Mn–Mn pairs at 4.68 Å, none at 6.61 Å and none at 6.70 Å", "energy_meV_per_magnetic_atom": -33}, {"order": "spins opposed in none of the Mn–Mn pairs at 4.68 Å, all at 6.61 Å and all at 6.70 Å", "energy_meV_per_magnetic_atom": -22}, {"order": "spins opposed in all of the Mn–Mn pairs at 4.68 Å, all at 6.61 Å and none at 6.70 Å", "energy_meV_per_magnetic_atom": -8.0}, {"order": "parallel spins", "energy_meV_per_magnetic_atom": 0}]}, "structure": {"cell": {"a": 13.137, "b": 9.338, "c": 9.366, "beta": 134.62}, "sites": [["Mn", "4e", 0.25, 0.25, 0], ["Ni", "4f", 0.25, 0.25, 0.5], ["Sb", "4i", 0.165, 0, 0.5084], ["Sb", "4i", 0.1529, 0, 0.8065], ["Sb", "8j", -0.0069, 0.3444, 0.6521], ["Sb", "8j", 0.1552, 0.1597, 0.1635]], "relaxed_in": "r²SCAN", "starting_structure": "a calculated one from the Alexandria database"}, "ground_state": {"method": "r²SCAN", "program": "dft", "energy_above_hull_meV_per_atom": 42}, "notes_on_the_results": {"notes": ["By their coarse meshes of k-points, the list's energies can be several meV off.", "Spins are opposed in all of the Mn–Mn pairs at 4.67 Å and in all at 6.57 Å. The spins form alternating (1 1 −1) layers, 3.3 Å apart.", "This is the lowest state found from nine collinear starts. The list's distances and energies, per Mn, are from rougher runs with fewer k-points, on the structure relaxed from parallel spins. With the two compared states relaxed and with the full k-points, this state lies 94 meV per Mn below parallel spins. The list leaves out further states, from +4.1 up."]}}